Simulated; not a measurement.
{"formula": "Ca5TiN4F2", "space_group": "Amm2", "property": "electronic permittivity and Born charges", "method": {"name": "HSE06 perturbation theory, with the ions held, on the structure from r²SCAN", "program": "dft", "known_error": "In our tests of HSE06 on 19 crystals without moments, the electronic permittivity was typically 2% from the measured one, and at worst 35% too low."}, "notes": ["The indices and the reflectance, at normal incidence, hold well below the gap and above the vibrations, and the polarisability is by Clausius and Mossotti's relation. A single permittivity is a mean over directions, and the single index and the reflectance follow from the mean electronic permittivity. The principal indices are listed lowest first, and the birefringence is their spread.", "Tensors have x along a and y in the plane of a and b, and a Born tensor is that of the atom at its site's listed position, with a row for each direction of the field. An element's sites are numbered in the structure's order.", "The structure's stability wasn't tested in HSE06.", "The remaining notes are on the crystal's structure and ground state.", "The gap in r²SCAN is typically 20 to 30% too narrow, by our tests."], "values": {"electronic_permittivity": 4.25, "refractive_index": 2.06, "principal_refractive_indices": [2.013, 2.075, 2.095], "birefringence": 0.083, "reflectance_below_the_gap": 0.12, "electronic_polarisability_Å3_per_formula_unit": 23.2, "electronic_permittivity_tensor": [[4.05, 0, 0], [0, 4.39, 0], [0, 0, 4.31]], "born_charges_e": [{"site": "Ca1", "mean": 2.26, "tensor": [[3.4, 0, 0], [0, 1.81, 0], [0, 0, 1.56]]}, {"site": "Ca2", "mean": 2.22, "tensor": [[1.95, 0.06, 0.06], [0.17, 2.3, 0.02], [0.28, 0.31, 2.42]]}, {"site": "Ti", "mean": 2.98, "tensor": [[2.43, 0, 0], [0, 3.31, 0], [0, 0, 3.2]]}, {"site": "N1", "mean": -2.85, "tensor": [[-3.4, 0, 0.42], [0, -2.39, 0], [0.72, 0, -2.75]]}, {"site": "N2", "mean": -2.79, "tensor": [[-1.61, 0, 0], [0, -3.59, 0.83], [0, 1.0, -3.17]]}, {"site": "F", "mean": -1.42, "tensor": [[-1.81, 0, 0], [0, -1.17, 0.21], [0, 0.1, -1.3]]}]}, "structure": {"cell": {"a": 6.901, "b": 9.492, "c": 5.704}, "sites": [["Ca", "2a", 0, 0, 0], ["Ca", "8f", 0.2797, 0.1834, 0.4859], ["Ti", "2b", 0.5, 0, 0.0089], ["N", "4c", 0.2716, 0, 0.2116], ["N", "4e", 0.5, 0.1626, 0.8038], ["F", "4d", 0, 0.1962, 0.7547]], "relaxed_in": "r²SCAN", "starting_structure": "a calculated one from the Alexandria database"}, "ground_state": {"method": "r²SCAN", "program": "dft", "energy_above_hull_meV_per_atom": 106, "magnetic_order": "none"}, "run_times": {"this_property": ["HSE06 single point (12 atoms, 36 k-points): 26 s on 16 vCPUs (Intel Xeon).", "HSE06 DFPT permittivity and Born charges with their ground state (12 atoms, 36 k-points, further k-points of its own for the field's response): 57 s on 16 vCPUs (Intel Xeon).", "Together these used 22 vCPU-minutes."]}}